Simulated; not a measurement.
{"material": "amorphous In₂O₃", "defect": "Cl in place of O", "method": "These results are calculated by density functional theory, in the hybrid HSE06 unless a key names another functional. The film is modelled by 6 periodic cells, with no surface, which were chosen from 8 for a low energy and a wide gap. First the learned potential PET-MAD-S 1.6 quenched them from the melt at about 60 K/ps, with springs to keep hot anions from pairing. r²SCAN then aged each by keeping whichever of over 100 local disturbances lowered it, and r²SCAN+rVV10 relaxed it to zero stress. Plain r²SCAN then relaxed its atoms once more. Each site is a random O atom of a cell. The film only relaxes about the defect, and isn't melted or annealed with it, so an impurity that was there during growth may be bonded otherwise. Our plane-wave PAW DFT code relaxed each charge at fixed volume and spin, first in r²SCAN (500 eV) from distorted starts and from the neighbouring charges' structures, and then in HSE06 (450 eV) from the best of those, at the k-point (¼, ¼, ¼), with Γ too for the band edges. Spin–orbit coupling and zero-point motion are left out. Charged cells have Kumagai and Oba's correction, and vertical levels that of Gake et al., both in our own code, with the film's dielectric constants from perturbation theory in r²SCAN, at Γ in one to three of its cells.", "known_error": "In our tests, mostly on vacancies, H and main-group guests in oxides and nitrides, a site's thermodynamic level in HSE06 moved by 0.05 eV in VASP at the same structures (root mean square), by 0.2 in a cell four times as large, and by 0.2 with 60% more starts, which moved a mean of six sites by 0.1. Most hardly moved, and a few by 1 eV or more. Those starts moved HSE06's vertical levels by 0.4 eV, and formation energies in both HSE06 and r²SCAN by 0.2, apart from two sites in Si₃N₄. Where we compared them, HSE06's gaps of such cells lay from about 1.5 eV under measured ones (SiO₂ and AlN) to about 1 over (Nb₂O₅), so whether a level near an edge is in a real film's gap isn't settled.", "check_against_measurements": "In HSE06, eleven vertical levels in amorphous oxides were 0.9 eV from measured absorption, photoemission and detrapping energies (root mean square), which misses our bar of 0.6, though an absorption also has the attraction that these leave out. The error in a change was 1.2 eV, against 2.1 for predicting none. HSE06's thermodynamic levels in two silicate glasses failed against redox potentials in melts: under 80% of pairs were in order, and changes were worse than predicting none. A melt compensates each charge and these cells don't, and the errors follow the defect's charge, by about 1 eV for each unit.", "definitions": "A level is the Fermi level at which two relaxed charges are equal in energy, whatever barrier lies between them. A vertical level keeps the atoms of its first charge, and has no attraction between electron and hole. Each method's edges are its own highest filled and lowest empty levels of the same cell with nothing added. They can be tail states, and they and the film's own traps can lie on the miscoordinated atoms that a fast quench leaves. U is the level at which a charge gains an electron less that at which it loses one. It is given only at sites where every carrier is on or beside the defect, so its mean needn't be the difference of the mean levels. A carrier counts as spread if under about half of it lies in a sphere of 15 atoms' volume. So small a cell can't hold a shallow, hydrogen-like state. A state with no unpaired electron is spin-restricted. Each method has its own state of each charge, which is the lowest that it found, except that one with a spread carrier has to be 0.7 eV lower to count, and one with a carrier trapped elsewhere 0.5 eV. Charges that weren't tried can be lower, as the film itself can trap further carriers. A bond is any contact within 0.45 Å of the covalent radii's sum that no third atom bridges at over 80°. Formation energies have the Fermi level at the method's own valence edge, and exchange atoms with Cl₂ molecules and O₂ molecules. They leave out what the glass itself gained, where undoing the defect shows a gain. An atom's spin or share is that in its Voronoi cell.", "charges_tried": ["+1", "0", "−1"], "site": "3 of 6", "place_angstrom": [7.68, 2.82, 10.48], "bonds_of_the_O_that_was_there_in_r2scan": "In at 2.15, In at 2.15, In at 2.19, In at 2.33 Å", "the_host_cells_atoms_by_number_of_bonds_in_r2scan": {"In": {"5": 12, "6": 27, "7": 3}, "O": {"3": 9, "4": 54}}, "structure_before_relaxing_made_from_the_r2scan_host": {"lattice_angstrom": [[11.157, -0.24, 0.018], [-0.244, 11.034, -0.193], [0.017, -0.194, 11.084]], "positions_angstrom": {"In1": [0.47, 8.95, 3.51], "In2": [3.55, 8.64, 10.26], "In3": [1.09, 5.48, 7.4], "In4": [9.21, 4.5, 9.95], "In5": [7.95, 6.46, 6.85], "In6": [1.01, 10.67, 9.83], "In7": [0.74, 6.39, 1.38], "In8": [0.86, 4.03, 4.41], "In9": [8.56, 1.21, 9.35], "In10": [11.67, 1.39, 7.48], "In11": [6.11, 6.5, 10.21], "In12": [6.25, 3.25, 8.93], "In13": [3.61, 3.58, 2.26], "In14": [5.99, 6.28, 3.59], "In15": [4.14, 3.35, 5.49], "In16": [9.55, 10.64, 0.84], "In17": [5.46, 0.88, 3.47], "In18": [9.49, 3.65, 6.98], "In19": [9.84, 6.18, 4.03], "In20": [6.58, 3.97, 1.04], "In21": [2.51, 0.36, 5.22], "In22": [7.52, 0.49, 6.23], "In23": [6.46, 9.7, 0.56], "In24": [8.75, 7.3, 1.02], "In25": [5.17, 8.95, 5.55], "In26": [7.95, 8.87, 3.91], "In27": [1.12, 2.9, 10.88], "In28": [4.37, 0.89, 0.36], "In29": [7.74, 9.24, 8.67], "In30": [1.61, 0.7, 2.09], "In31": [5.0, 0.0, 8.32], "In32": [10.63, 7.41, 9.22], "In33": [3.22, 5.49, 10.63], "In34": [4.6, 6.03, 7.37], "In35": [2.7, 6.57, 4.72], "In36": [7.37, 3.56, 4.64], "In37": [2.17, 9.01, 7.15], "In38": [3.51, 8.71, 2.14], "In39": [9.76, 3.06, 2.04], "In40": [10.11, 0.87, 4.12], "In41": [3.2, 2.87, 8.47], "In42": [10.21, 9.56, 6.38], "O43": [4.48, 7.74, 3.77], "O44": [10.48, 7.41, 2.28], "O45": [2.34, 7.29, 11.41], "O46": [11.59, 2.15, 3.17], "O47": [0.45, 10.48, 7.79], "O48": [2.77, 2.06, 6.6], "O49": [2.87, 4.49, 3.97], "O50": [7.67, 5.64, 0.16], "O51": [9.03, -0.25, 7.83], "O52": [0.63, 6.06, 5.23], "O53": [3.76, 10.48, 6.22], "O54": [8.0, 10.67, 10.46], "O55": [8.98, 1.17, 2.35], "O56": [1.64, 1.67, 9.26], "O57": [5.71, 4.85, 5.12], "O58": [0.26, 1.12, 0.41], "O59": [8.79, 10.46, 4.99], "O60": [6.82, 1.4, 8.03], "O61": [1.27, 7.44, 8.21], "O62": [9.19, 7.98, 7.71], "O63": [7.86, 4.43, 8.14], "O64": [9.8, 8.12, 4.79], "O65": [3.57, 1.82, 3.9], "O66": [5.04, 8.04, 0.63], "O67": [2.92, 9.96, 8.8], "O68": [5.2, 10.19, 10.09], "O69": [8.83, 2.22, 5.49], "O70": [5.4, 2.26, 1.7], "O71": [1.91, 7.46, 2.98], "O72": [3.68, 7.68, 6.34], "O73": [5.12, 5.07, 2.12], "O74": [2.73, 2.16, 1.0], "O75": [2.94, 5.16, 6.44], "O76": [2.05, 4.72, 1.01], "O77": [7.92, 3.87, 2.69], "O78": [4.59, 1.72, 9.54], "O79": [6.85, 7.59, 5.31], "O80": [4.83, 3.87, 7.57], "O81": [2.47, 10.46, 0.33], "O82": [7.9, 6.83, 2.96], "O83": [4.1, 6.83, 9.28], "O84": [-0.35, 10.62, 2.59], "O85": [10.3, 5.34, 8.24], "O86": [6.23, 9.78, 7.26], "O87": [6.24, 10.34, 4.36], "O88": [10.07, 2.36, 8.57], "O89": [10.81, 4.73, 2.88], "O90": [2.0, 4.4, 9.26], "O91": [10.4, 3.61, 0.18], "O92": [8.73, 5.08, 5.48], "O93": [10.6, 9.11, 10.46], "O94": [0.36, 3.59, 6.43], "O95": [6.38, 6.82, 8.09], "O96": [7.57, 8.02, 10.38], "O97": [6.04, 2.02, 5.14], "O98": [8.12, 9.28, 1.8], "O99": [5.14, -0.52, 1.96], "O100": [1.11, 9.32, 5.44], "O101": [5.18, 4.52, 10.42], "O102": [0.42, 0.77, 5.58], "O103": [10.32, 6.18, 10.9], "O104": [2.32, 10.29, 3.16], "Cl105": [7.68, 2.82, 10.48]}}, "gap_in_hse06_ev": 2.2, "gap_in_r2scan_ev": 1.2, "levels": [{"charges": "+1/0", "above_valence_edge_in_hse06_ev": null, "below_conduction_edge_in_hse06_ev": null, "notes_on_hse06": ["Here there is no value, as a carrier is spread over the cell at charge 0."]}, {"charges": "0/−1", "above_valence_edge_in_hse06_ev": null, "below_conduction_edge_in_hse06_ev": null, "notes_on_hse06": ["Here there is no value, as a carrier is spread over the cell at charge 0 and −1."]}], "gained_by_the_glass_itself_in_hse06_ev": 0.13, "gained_by_the_glass_itself_in_r2scan_ev": 0.05, "states_in_hse06": [{"charge": "+1", "unpaired_electrons": 0, "lowest_of_the_charges_tried_at_fermi_levels": "throughout the gap", "formation_energy_in_hse06_ev": -1.3, "formation_energy_in_r2scan_ev": -0.41, "correction_included_in_hse06_ev": 0.19, "bonds_of_the_added_Cl": "In at 2.53, In at 2.53, In at 2.70 Å", "unpaired_electrons_tried_in_either_method": [0], "starts": {"HSE06": 1, "r²SCAN": 7}, "largest_force_ev_per_angstrom": 0.024, "relaxed_positions_of_atoms_that_moved_over_0.15_angstrom": {"In1": [0.58, 9.03, 3.43], "In4": [9.34, 4.58, 10.02], "In5": [8.06, 6.76, 6.59], "In9": [8.67, 0.99, 9.08], "In10": [11.81, 1.34, 7.39], "In11": [6.23, 6.27, 10.02], "In12": [6.18, 3.05, 8.93], "In14": [5.84, 6.38, 3.62], "In17": [5.55, 1.05, 3.5], "In20": [6.44, 4.17, 1.24], "In21": [2.65, 0.55, 5.19], "In22": [7.6, 0.55, 6.09], "In29": [7.68, 9.11, 8.71], "In31": [4.99, -0.12, 8.41], "In32": [10.77, 7.42, 9.33], "In38": [3.59, 8.97, 2.26], "O43": [4.38, 7.88, 3.85], "O44": [10.43, 7.42, 2.46], "O45": [2.07, 7.17, 11.04], "O51": [8.86, -0.46, 7.59], "O54": [8.14, 10.5, 10.28], "O59": [8.91, 10.39, 4.84], "O60": [6.8, 1.21, 7.99], "O62": [9.23, 7.95, 7.93], "O63": [8.05, 3.79, 8.59], "O64": [9.33, 7.82, 5.18], "O65": [3.66, 1.96, 3.98], "O66": [4.82, 8.16, 0.78], "O70": [5.28, 2.43, 1.81], "O71": [1.97, 7.56, 2.83], "O73": [4.94, 5.26, 2.12], "O79": [6.65, 7.64, 5.27], "O82": [7.75, 6.87, 2.94], "O83": [4.29, 6.81, 9.3], "O86": [5.98, 9.38, 7.54], "O88": [10.21, 2.11, 8.46], "O95": [6.6, 6.33, 7.95], "O96": [7.41, 7.91, 10.46], "O99": [5.26, -0.36, 2.05], "O100": [0.84, 8.97, 5.44], "O102": [0.57, 0.69, 5.5], "Cl105": [7.5, 2.04, 11.06]}}, {"charge": "0", "unpaired_electrons": 1, "carriers": "some spread over the cell", "bonds_of_the_added_Cl": "In at 2.53, In at 2.53, In at 2.71 Å", "atoms_with_most_spin": [{"atom": "In17", "spin": 0.01, "from_the_added_atom_angstrom": 4.2, "bonds": "O at 2.04, O at 2.06, O at 2.15, O at 2.20, O at 2.25 Å"}], "unpaired_electrons_tried_in_either_method": [1], "starts": {"HSE06": 3, "r²SCAN": 12}, "largest_force_ev_per_angstrom": 0.006, "relaxed_positions_of_atoms_that_moved_over_0.15_angstrom": {"In1": [0.58, 9.03, 3.43], "In4": [9.34, 4.58, 10.02], "In5": [8.07, 6.76, 6.59], "In9": [8.67, 1.01, 9.08], "In10": [11.82, 1.34, 7.39], "In11": [6.23, 6.28, 10.03], "In12": [6.18, 3.06, 8.93], "In14": [5.85, 6.39, 3.63], "In17": [5.55, 1.05, 3.5], "In20": [6.45, 4.17, 1.24], "In21": [2.65, 0.55, 5.19], "In22": [7.6, 0.55, 6.09], "In32": [10.78, 7.42, 9.32], "In38": [3.6, 8.97, 2.25], "O43": [4.39, 7.88, 3.85], "O44": [10.44, 7.43, 2.45], "O45": [2.08, 7.17, 11.03], "O51": [8.87, -0.45, 7.59], "O54": [8.14, 10.5, 10.28], "O59": [8.91, 10.39, 4.84], "O60": [6.8, 1.21, 7.99], "O62": [9.24, 7.96, 7.93], "O63": [8.06, 3.76, 8.59], "O64": [9.34, 7.82, 5.18], "O65": [3.66, 1.96, 3.97], "O66": [4.84, 8.15, 0.76], "O70": [5.28, 2.44, 1.81], "O71": [1.98, 7.55, 2.83], "O73": [4.95, 5.26, 2.12], "O79": [6.66, 7.64, 5.27], "O83": [4.29, 6.81, 9.29], "O86": [5.99, 9.39, 7.54], "O88": [10.22, 2.11, 8.45], "O93": [10.74, 9.11, 10.52], "O95": [6.61, 6.31, 7.96], "O96": [7.42, 7.91, 10.46], "O99": [5.26, -0.36, 2.05], "O100": [0.85, 8.97, 5.44], "O102": [0.57, 0.7, 5.5], "Cl105": [7.49, 2.04, 11.07]}}, {"charge": "−1", "unpaired_electrons": 0, "carriers": "some spread over the cell", "bonds_of_the_added_Cl": "In at 2.52, In at 2.54, In at 2.72 Å", "unpaired_electrons_tried_in_either_method": [0, 2], "starts": {"HSE06": 1, "r²SCAN": 18}, "largest_force_ev_per_angstrom": 0.019, "relaxed_positions_of_atoms_that_moved_over_0.15_angstrom": {"In1": [0.59, 9.02, 3.43], "In4": [9.35, 4.58, 10.02], "In5": [8.09, 6.77, 6.6], "In9": [8.67, 1.06, 9.09], "In10": [11.83, 1.33, 7.39], "In11": [6.23, 6.31, 10.03], "In12": [6.17, 3.06, 8.94], "In14": [5.86, 6.39, 3.63], "In17": [5.54, 1.06, 3.5], "In20": [6.45, 4.18, 1.24], "In21": [2.64, 0.53, 5.19], "In22": [7.59, 0.56, 6.1], "In32": [10.78, 7.43, 9.32], "In38": [3.61, 8.96, 2.24], "O43": [4.41, 7.89, 3.84], "O44": [10.45, 7.43, 2.44], "O45": [2.09, 7.17, 11.03], "O51": [8.89, -0.41, 7.6], "O54": [8.16, 10.53, 10.27], "O59": [8.91, 10.4, 4.84], "O60": [6.78, 1.2, 8.0], "O62": [9.25, 7.98, 7.92], "O63": [8.08, 3.67, 8.62], "O64": [9.35, 7.83, 5.18], "O65": [3.64, 1.95, 3.97], "O66": [4.86, 8.14, 0.75], "O70": [5.28, 2.44, 1.82], "O71": [1.99, 7.55, 2.83], "O73": [4.95, 5.27, 2.13], "O79": [6.67, 7.64, 5.28], "O83": [4.29, 6.81, 9.27], "O86": [6.0, 9.38, 7.54], "O88": [10.26, 2.12, 8.46], "O93": [10.75, 9.1, 10.53], "O95": [6.64, 6.26, 7.97], "O96": [7.44, 7.92, 10.45], "O99": [5.27, -0.36, 2.04], "O100": [0.86, 8.98, 5.44], "O102": [0.56, 0.68, 5.5], "Cl105": [7.46, 2.01, 11.1]}}]}